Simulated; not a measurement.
{"formula": "KCO2N5", "space_group": "P2_1/c", "property": "elastic stiffness", "method": {"name": "r²SCAN, from the stresses under strains of about 1% with the atoms relaxed, at 0 K", "program": "dft", "known_error": "In our tests of r²SCAN on semiconductors and insulators without moments, the bulk modulus was typically 6% from the measured one (167 crystals), and the shear modulus 4%, mostly too high (57)."}, "notes": ["The constants are the independent ones, in Voigt's notation, with x along a and y in the plane of a and b.", "The first three moduli are a polycrystal's, as Hill's means of Reuss's and Voigt's bounds, and they give the sound speeds and the Debye temperature. The hydrostatic bulk modulus is a single crystal's, in the limit of zero pressure. The minimum conductivity is Cahill's estimate of what vibrations alone would carry in the same solid fully disordered, at high temperature, and isn't the crystal's.", "An elastically stable crystal can still have unstable vibrations.", "The remaining notes are on the crystal's structure and ground state.", "The gap in r²SCAN is typically 20 to 30% too narrow, by our tests."], "caution": "Some of these results are doubtful; see the notes after them.", "structure": {"cell": {"a": 4.799, "b": 13.284, "c": 7.979, "beta": 96.53}, "sites": [["K", "4e", 0.159, 0.1351, 0.258], ["C", "4e", 0.4502, 0.6208, 0.7862], ["O", "4e", 0.2216, 0.1338, 0.8972], ["O", "4e", 0.3549, 0.5155, 0.3287], ["N", "4e", 0.1412, 0.6355, 0.948], ["N", "4e", 0.237, 0.7272, 0.9149], ["N", "4e", 0.2749, 0.5668, 0.8679], ["N", "4e", 0.3633, 0.0771, 0.8201], ["N", "4e", 0.4332, 0.7194, 0.8122]], "relaxed_in": "r²SCAN", "starting_structure": "a measured one from the Crystallography Open Database"}, "values": {"bulk_modulus_GPa": 14.9, "shear_modulus_GPa": 5.2, "young_modulus_GPa": 14.0, "poisson_ratio": 0.34, "elastically_stable": true, "elastic_constants_GPa": {"C11": 23.0, "C12": 15.1, "C13": 15.6, "C22": 22.8, "C23": 9.2, "C33": 22.6, "C44": 2.6, "C55": 9.6, "C66": 12.4, "C15": -8.1, "C25": -2.4, "C35": -5.8, "C46": -2.7}, "density_g_per_cm3": 2.01, "hydrostatic_bulk_modulus_GPa": 13.3, "bulk_modulus_bounds_GPa": [13.3, 16.5], "shear_modulus_bounds_GPa": [3.6, 6.8], "universal_anisotropy_index": 4.7, "bulk_over_shear_modulus": 2.85, "young_moduli_along_x_y_z_GPa": [6.2, 11.6, 11.9], "linear_compressibilities_along_x_y_z_per_TPa": [27.1, 18.8, 29.6], "longitudinal_sound_speed_km_per_s": 3.29, "transverse_sound_speed_km_per_s": 1.61, "mean_sound_speed_km_per_s": 1.81, "debye_temperature_K": 223, "minimum_lattice_thermal_conductivity_W_per_m_K": 0.62}, "ground_state": {"method": "r²SCAN", "program": "dft", "energy_above_hull_meV_per_atom": 636, "magnetic_order": "none"}, "notes_on_the_results": {"notes": ["The crystal is so anisotropic that its polycrystal's shear modulus, and what follows from that, is only a rough guide."]}, "run_times": {"this_property": ["r²SCAN relaxation in a fixed cell for the elastic constants, 4 runs (36 atoms, 48 k-points): from 33 s (8 steps) to 2.6 min (9 steps) on 16 vCPUs (AMD EPYC), summing to 4.6 min.", "r²SCAN relaxation in a fixed cell for the elastic constants, 3 runs (36 atoms, 48 k-points): from 4 s (7 steps) to 5 s (8 steps) on one H100 GPU, summing to 14 s.", "r²SCAN relaxation in a fixed cell for the elastic constants, 2 runs (36 atoms, 48 k-points): 90 s (7 steps) and 4.0 min (6 steps) on 4 vCPUs.", "Together these used 96 vCPU-minutes and 14 s of an H100."]}}